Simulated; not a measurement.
{"formula": "FeVTe2", "space_group": "P2_1/c", "property": "magnetic ground state among collinear orders", "method": {"name": "r²SCAN+rVV10", "program": "dft", "known_error": "On insulators without a U in our tests, it told rightly whether a magnet has a net moment or is an antiferromagnet in 124 of 135, missed measured ordered moments by 0.4 μB on average, and gave an order to 9 of 22 that really have none. Its competing phases and elements may have used any of our builds. Put on one zero, their energies agreed within 0.13 meV per atom in nine of ten, but about one magnetic run in fifty ended in another state."}, "notes": ["The moments are spins alone, and a site's is that within a sphere whose radius is about 0.4 of its atom's shortest bond.", "A label such as Te1 counts that element's sites, in the structure's order.", "The values with spin–orbit coupling rest on a further run, with no atom moved and the spins started along c. All the others leave it out.", "r²SCAN's large moments can open a gap in a chalcogenide or pnictide of Fe, Co or Ni that is really a metal, as FeSe is, though a real gap may also be over twice as wide.", "r²SCAN puts the magnetic metals Cr, Fe and Co too low in energy beside many of their compounds, so this crystal's energy above the hull may be too high."], "caution": "Some of these results are doubtful; see the notes after them.", "values": {"magnetic_order": "antiferromagnetic", "kind_of_order_is_decided_in_this_method": false, "net_moment_μB_per_formula_unit": 0.0, "site_moments_μB": {"Fe": [2.9, -2.9], "V": [2.04, -2.04], "Te1": [0.11, -0.11], "Te2": [0.09, -0.09]}, "with_spin_orbit": {"sizes_of_spin_moments_μB": {"Fe": 2.89, "V": 2.04}}, "without_it_on_the_same_k_points": {"sizes_of_spin_moments_μB": {"Fe": 2.9, "V": 2.04}}, "list_of_orders": [{"order": "the ground state's order (spins opposed in none of the Fe–Fe pairs at 2.34 Å, all of the Fe–V pairs at 2.68 Å, all at 2.82 Å and all of the Fe–Fe pairs at 6.48 Å)", "energy_meV_per_magnetic_atom": -2.6}, {"order": "Fe opposed to V (spins opposed in none of the Fe–Fe pairs at 2.34 Å, all of the Fe–V pairs at 2.68 Å, all at 2.82 Å and none of the Fe–Fe pairs at 6.48 Å)", "energy_meV_per_magnetic_atom": 0}, {"order": "spins opposed in none of the Fe–Fe pairs at 2.34 Å, 3/4 of the Fe–V pairs at 2.68 Å, 3/4 at 2.82 Å and none of the Fe–Fe pairs at 6.48 Å", "energy_meV_per_magnetic_atom": 87}, {"order": "spins opposed in all of the Fe–Fe pairs at 2.34 Å, half of the Fe–V pairs at 2.68 Å, half at 2.82 Å and all of the Fe–Fe pairs at 6.48 Å", "energy_meV_per_magnetic_atom": 283}]}, "structure": {"cell": {"a": 8.161, "b": 6.406, "c": 8.167, "beta": 116.93}, "sites": [["Fe", "4e", 0.1146, 0.1277, 0.0622], ["V", "4e", 0.0201, 0.539, 0.8084], ["Te", "4e", 0.2165, 0.7316, 0.1422], ["Te", "4e", 0.3071, 0.2452, 0.4009]], "relaxed_in": "r²SCAN+rVV10", "starting_structure": "a calculated one from the Alexandria database"}, "ground_state": {"method": "r²SCAN+rVV10", "program": "dft", "energy_above_hull_meV_per_atom": 49}, "notes_on_the_results": {"notes": ["By their coarse meshes of k-points, the list's energies can be several meV off.", "The magnetic order is undecided, since the lowest states are too close to rank with confidence. One of them has a net moment of 1.0 μB per formula unit, and the values are for another. Spins are parallel out to 2.34 Å, and opposed in all of the Fe–V pairs at 2.68 Å and in all at 2.77 Å.", "This is the lowest state found from 52 collinear starts. The list's distances and energies, per Fe or V atom, are from rougher runs with fewer k-points, on the structure relaxed from parallel spins. With the two compared states relaxed and with the full k-points, this state lies 2.7 meV per Fe or V atom below the state that parallel spins led to. Some spins of a parallel start turned over by themselves, so there is no relaxed parallel state to compare with. The list leaves out further states, from +144 up."]}}